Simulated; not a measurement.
{"formula": "AlSb", "space_group": "F-43m", "property": "a dopant's or impurity's charge states, levels and formation energy", "of": {"defect": "interstitial Au"}, "series": ["Guests between the atoms in AlSb (F-43m)", "Au between the atoms in different crystals"], "results": {"r²SCAN+rVV10": {"method": {"name": "r²SCAN+rVV10 supercell at one k-point, searched from several starting structures in PBEsol, corrected for its size, and set against HSE06's band edges, with the energies of the states that are stable or nearly so from a larger supercell of 128 atoms at four k-points", "program": "VASP 6.6.1 for the supercells and the alignment of the band edges, and our DFT code for the host's permittivities, gap in HSE06 and competing phases, with our own scripts for the search, the relaxations and the size correction", "known_error": "As it's run here, against 10 measured levels of interstitials (all in Si or Ge), this method was 0.08 eV off on average, or 7% of the gap (18% at worst), where guessing mid-gap is 27% off. Any that it didn't find in the gap (2) count as at its edge. That passed our mark. As it's run here, against 33 measured levels of 4d and 5d metals on a site (21 in Si or Ge), this method was 0.18 eV off on average, or 14% of the gap (35% at worst), and mostly too high, where guessing mid-gap is 26% off. Any that it didn't find in the gap (5) count as at its edge. That passed our mark. The tests of the method as it's run here weren't blind: the calculation, and our rules for which values count, were refined after results on those cases had been seen, though nothing was fitted to them. Formation energies were checked only for 8 interstitial 3d metals in Si, and were 0.43 eV (16%) from measured ones on average, and mostly too low.", "formation_energies": "They are VASP's, all raised by 0.04 eV, which is our DFT code's difference from it on single points at a charge of +1, each with its own elements. That is because VASP's PAW files here are lighter."}, "values": {"host_band_gap_in_HSE06_eV": 1.76, "stable_charges": null, "transition_levels": [{"charges": "+1/0", "above_valence_band_eV": null, "below_conduction_band_eV": null}, {"charges": "0/-1", "above_valence_band_eV": null, "below_conduction_band_eV": null}], "formation_energy_with_fermi_level_at_valence_band_top_eV": {"+1": 1.02, "0": null, "-1": 2.96}, "formation_energy_with_fermi_level_in_mid_gap_eV": null, "growth_for_these_energies": {"favours_the_defect": "most", "chemical_potentials_from_elements_at_0_K_eV": {"Au": -0.42}, "in_equilibrium_with": ["elemental Sb", "solid AuAl₂ from the Materials Project"]}, "unpaired_electrons": {"+1": 0, "0": 1, "-1": 0}}, "bader_charges": {"method": "Bader's partition of r²SCAN+rVV10's density in our DFT code, on VASP's structures and spins, in units of e. They are usually much smaller than formal charges.", "by_the_cell's_charge": {"+1": {"guest": -0.99, "nearest_neighbours": [{"element": "Al", "count": 3, "mean_charge": 1.84, "in_the_perfect_crystal": 1.84}, {"element": "Sb", "count": 3, "mean_charge": -1.39, "in_the_perfect_crystal": -1.84}]}, "−1": {"guest": -1.37, "nearest_neighbours": [{"element": "Al", "count": 4, "mean_charge": 1.87, "in_the_perfect_crystal": 1.84}, {"element": "Sb", "count": 2, "mean_charge": -1.71, "in_the_perfect_crystal": -1.84}]}}}, "second_code": {"method": "Our DFT code repeated the stable states in r²SCAN+rVV10 as single points on VASP's structures and spins, with its own PAW files and its own energies of the elements. It then searched each for a lower electronic state, with the spin free and the atoms held. The structures, the band edges, any change in a larger supercell and any hydrogen-like estimate are taken from the first calculation, so those aren't checked. For a localised carrier only the closed shell at its structure was repeated, since its energy is taken from that.", "search_by_charge": {"+1": "It found no state more than 0.05 eV lower.", "−1": "It found no state more than 0.05 eV lower."}}}, "HSE06": {"method": {"name": "HSE06 supercell at one k-point, with the atoms relaxed from where r²SCAN+rVV10 left them after a search in PBEsol, and corrected for its size, with r²SCAN+rVV10's changes of energy in a larger supercell of 128 atoms at four k-points", "program": "Our DFT code, after the semilocal runs in VASP 6.6.1, with our own scripts for the search, the relaxations and the size correction", "known_error": "As it's run here, against 9 measured levels of interstitials (all in Si or Ge), this method was 0.13 eV off on average, or 12% of the gap (28% at worst), where guessing mid-gap is 26% off. Any that it didn't find in the gap (2) count as at its edge. That missed our pass mark, since it lacked over a fifth of the levels. It gave no value for 1 more. As it's run here, against 33 measured levels of 4d and 5d metals on a site (21 in Si or Ge), this method was 0.12 eV off on average, or 10% of the gap (32% at worst), and mostly too high, where guessing mid-gap is 26% off. Any that it didn't find in the gap (6) count as at its edge. That passed our mark. The tests of the method as it's run here weren't blind: the calculation, and our rules for which values count, were refined after results on those cases had been seen, though nothing was fitted to them."}, "values": {"host_band_gap_eV": 1.76, "stable_charges": [1, -1], "further_charges_may_be_stable": true, "transition_levels": [{"charges": "+1/-1", "above_valence_band_eV": 1.0, "below_conduction_band_eV": 0.75}]}}, "DD-RSH-CAM": {"method": {"name": "DD-RSH-CAM supercell at one k-point, with the atoms relaxed from where r²SCAN+rVV10 left them after a search in PBEsol, and corrected for its size, with r²SCAN+rVV10's changes of energy in a larger supercell of 128 atoms at four k-points", "program": "Our DFT code, after the semilocal runs in VASP 6.6.1, with our own scripts for the search, the relaxations and the size correction", "known_error": "As it's run here, against 9 measured levels of interstitials (all in Si or Ge), this method was 0.23 eV off on average, or 20% of the gap (54% at worst), and mostly too high, where guessing mid-gap is 26% off. Any that it didn't find in the gap (2) count as at its edge. That missed our pass mark, since it lacked over a fifth of the levels. It gave no value for 1 more. As it's run here, against 31 measured levels of 4d and 5d metals on a site (21 in Si or Ge), this method was 0.17 eV off on average, or 13% of the gap (32% at worst), and mostly too high, where guessing mid-gap is 25% off. Any that it didn't find in the gap (6) count as at its edge. That passed our mark. It gave no value for 2 more. The tests of the method as it's run here weren't blind: the calculation, and our rules for which values count, were refined after results on those cases had been seen, though nothing was fitted to them."}, "values": {"host_band_gap_eV": 1.79, "stable_charges": [1, 0, -1], "transition_levels": [{"charges": "+1/0", "above_valence_band_eV": 1.03, "below_conduction_band_eV": 0.77}, {"charges": "0/-1", "above_valence_band_eV": 1.07, "below_conduction_band_eV": 0.72}], "capture_of_a_carrier": {"charge_before": 0, "captures": "hole", "zero_phonon_line_eV": 1.03, "relaxation_energy_eV": 0.15, "mean_phonon_energy_meV": 31, "huang_rhys_factor": null, "classical_barrier_to_nonradiative_capture_eV": 1.31, "emission_peak_if_radiative_eV": 0.88, "emission_width_at_300_K_eV": 0.22}}}}, "formation_energy_from_the_elements_in_mid_gap": {"about": "The guest comes from its element at 0 K, and any atom that it replaces returns to its own, so no compound limits their chemical potentials. The Fermi level is in the middle of HSE06's gap, and each method has its own lowest charge there. The elements have r²SCAN's structures and magnetic orders in each method, but for weak moments and moves worth under 0.05 eV, and any change that r²SCAN found in a larger supercell is added in each. Unless it's noted otherwise, the r²SCAN and rev-vdW-DF2 values are VASP's, shifted by our DFT code's difference from it on single points in r²SCAN. The HSE06 value comes from the same code and supercells as its levels, with no dispersion forces. The rev-vdW-DF2 value comes from single points in VASP on r²SCAN's structures and spins, at each charge within 0.5 eV of the lowest in r²SCAN. HSE06's and rev-vdW-DF2's formation energies haven't been checked against measurements.", "r²SCAN+rVV10": {"no_value": "It isn't settled in this method."}, "HSE06": {"program": "our DFT code", "charge": 1, "energy_eV": 1.5, "by_charge_with_fermi_level_at_valence_band_top_eV": {"+1": 0.62, "−1": 2.63}}, "rev-vdW-DF2": {"no_value": "It isn't settled in this method."}}, "explaining_quantities": {"about": "These are for the first supercell, and the charges that came out stable, except those whose energy is only an estimate. Each functional relaxes from the last one's structure, and stops once it's predicted to gain under 8 meV more (16 in r²SCAN, after its first step), so distances may be a few hundredths of an Å off its own minimum, or still the last one's. One k-point can split bonds that should be equal, by as much as 6% for a soft centre in a narrow gap, and so a splitting of that size doesn't show a real distortion. A guest's move off its site may be false too. Orbitals are Kohn–Sham ones at the supercell's one k-point, which misses the band edges, and count from that functional's own valence-band top with no correction for the cell's charge, so they aren't transition levels. The nearest atoms needn't all be bonded.", "host_band_edges_on_r²SCAN+rVV10's_structure_with_the_mean_potentials_aligned": {"r²SCAN+rVV10": {"valence_band_top_eV": 0.0, "conduction_band_bottom_eV": 1.42}, "HSE06": {"valence_band_top_eV": -0.26, "conduction_band_bottom_eV": 1.49}}, "host_static_permittivity_in_r²SCAN_principal_values": [11.5, 11.5, 11.5], "r²SCAN+rVV10": {"moments_and_shares": "within VASP's atomic spheres", "by_charge": {"+1": {"is_settled": false, "no_atom_moved_in_this_functional": true, "nearest_atoms_Å": {"Al": [2.59, 2.63, 2.65], "Sb": [2.75, 2.76, 2.76]}, "the_cell's_moment_μB": 0, "highest_filled_orbital": {"eV": -0.12, "percent_on_the_guest": 2}, "lowest_empty_orbital": {"eV": 1.18, "percent_on_the_guest": 32}}, "0": {"is_settled": false, "nearest_atoms_Å": {"Al": [2.61, 2.62, 2.62, 2.83], "Sb": [2.94, 2.94, 2.98]}, "largest_move_of_a_host_atom_Å": 0.26, "percent_of_the_trapped_carrier_on_the_guest": 38}, "-1": {"is_settled": false, "no_atom_moved_in_this_functional": true, "nearest_atoms_Å": {"Al": [2.58, 2.59, 2.59, 2.6], "Sb": [3.06, 3.12, 3.16, 3.2]}, "largest_move_of_a_host_atom_Å": 0.17, "the_cell's_moment_μB": 0, "highest_filled_orbital": {"eV": 0.57, "percent_on_the_guest": 39}, "lowest_empty_orbital": {"eV": 1.75, "percent_on_the_guest": 4}}}}, "HSE06": {"moments_and_shares": "Hirshfeld's and Voronoi's, in our DFT code", "by_charge": {"+1": {"nearest_atoms_Å": {"Al": [2.6, 2.64, 2.66], "Sb": [2.74, 2.75, 2.75]}, "largest_move_of_a_host_atom_Å": 0.2, "the_cell's_moment_μB": 0, "highest_filled_orbital": {"eV": -0.16, "percent_on_the_guest": 1}, "lowest_empty_orbital": {"eV": 1.61, "percent_on_the_guest": 17}}, "-1": {"nearest_atoms_Å": {"Al": [2.59, 2.6, 2.61, 2.61], "Sb": [3.06, 3.12, 3.16, 3.19, 3.23]}, "largest_move_of_a_host_atom_Å": 0.15, "the_cell's_moment_μB": 0, "highest_filled_orbital": {"eV": 0.77, "percent_on_the_guest": 21}, "lowest_empty_orbital": {"eV": 2.1, "percent_on_the_guest": 2}}}}, "DD-RSH-CAM": {"moments_and_shares": "Hirshfeld's and Voronoi's, in our DFT code", "by_charge": {"+1": {"nearest_atoms_Å": {"Al": [2.6, 2.65, 2.66], "Sb": [2.74, 2.75, 2.75]}, "largest_move_of_a_host_atom_Å": 0.2, "the_cell's_moment_μB": 0, "highest_filled_orbital": {"eV": -0.16, "percent_on_the_guest": 1}, "lowest_empty_orbital": {"eV": 1.7, "percent_on_the_guest": 17}}, "0": {"nearest_atoms_Å": {"Al": [2.65, 2.67, 2.68, 2.69], "Sb": [3.05, 3.1, 3.13, 3.16, 3.19, 3.24]}, "largest_move_of_a_host_atom_Å": 0.07, "the_cell's_moment_μB": 1, "moment_on_the_guest_μB": 0.22, "highest_filled_orbital": {"eV": 0.71, "percent_on_the_guest": 21}, "lowest_empty_orbital": {"eV": 1.26, "percent_on_the_guest": 21}}, "-1": {"nearest_atoms_Å": {"Al": [2.6, 2.61, 2.61, 2.61], "Sb": [3.06, 3.12, 3.16, 3.19, 3.22]}, "largest_move_of_a_host_atom_Å": 0.15, "the_cell's_moment_μB": 0, "highest_filled_orbital": {"eV": 0.79, "percent_on_the_guest": 20}, "lowest_empty_orbital": {"eV": 2.14, "percent_on_the_guest": 2}}}}}, "structure": {"host": {"relaxed_in": "r²SCAN+rVV10", "relaxed_by": "our DFT code", "cell": {"a": 6.158}, "sites": [["Al", "4a", 0, 0, 0], ["Sb", "4c", 0.25, 0.25, 0.25]], "starting_structure": "a measured one from the Crystallography Open Database"}, "defect_in_r²SCAN+rVV10": {"supercell_vectors_Å": [[9.237, 0.0, -9.237], [0.0, 9.237, -9.237], [9.237, 9.237, 0.0]], "the_16_nearest_atoms_from_the_guest_by_charge_Å": {"+1, not settled": [["Al", 0.85, -2.3, -0.85], ["Al", -2.33, 0.88, -0.86], ["Al", 0.87, 0.88, 2.34], ["Sb", -0.78, 2.51, 0.8], ["Sb", 2.52, -0.75, 0.83], ["Sb", -0.83, -0.76, -2.52], ["Al", -2.23, -2.2, 2.23], ["Sb", -0.71, -3.78, 0.71], ["Sb", -3.81, -0.69, 0.7], ["Sb", -0.7, -0.69, 3.81], ["Sb", 2.27, 2.29, -2.28], ["Al", 0.79, 0.82, -3.93], ["Al", 3.93, 0.83, -0.8], ["Al", 0.81, 3.95, -0.8], ["Sb", 2.39, -3.78, -2.39], ["Sb", -3.83, 2.42, -2.4]], "0, not settled": [["Al", 1.34, -1.8, -1.34], ["Al", -1.82, 1.34, -1.31], ["Al", 1.31, 1.35, 1.83], ["Al", -1.65, -1.61, 1.65], ["Sb", 2.92, -0.23, 0.27], ["Sb", -0.27, -0.24, -2.92], ["Sb", -0.27, 2.95, 0.27], ["Sb", -0.21, -3.35, 0.2], ["Sb", -3.41, -0.18, 0.22], ["Sb", -0.22, -0.18, 3.41], ["Al", 1.29, 1.33, -4.39], ["Al", 4.39, 1.33, -1.29], ["Al", 1.29, 4.43, -1.29], ["Sb", 2.79, 2.84, -2.8], ["Al", 4.38, -1.8, 1.84], ["Al", -1.84, -1.81, -4.38]], "-1, not settled": [["Al", -1.49, -1.44, 1.53], ["Al", -1.41, 1.58, -1.49], ["Al", 1.51, 1.56, 1.43], ["Al", 1.56, -1.41, -1.53], ["Sb", 0.05, -3.06, 0.0], ["Sb", -3.11, 0.13, 0.02], ["Sb", 0.01, 0.11, 3.16], ["Sb", 0.09, 0.12, -3.19], ["Sb", 3.23, 0.11, -0.05], ["Sb", 0.05, 3.3, -0.02], ["Al", -1.5, -4.52, -1.57], ["Al", -4.58, -1.41, -1.55], ["Al", 1.61, -4.52, 1.55], ["Al", -1.48, -1.42, -4.65], ["Al", 1.58, -1.42, 4.63], ["Al", -4.6, 1.68, 1.55]]}}}, "notes": {"on all the methods": ["Charges from +3 to −1 were calculated, in a supercell of 54 atoms whose images lie 13.1 Å apart. There, at one mean-value k-point, away from Γ, VASP relaxed 92 defect structures with PBEsol, and then, with r²SCAN+rVV10, the best at each charge that the defect held. A relaxation stops, often at its first step in the second functional, once it is predicted to gain under 4 meV more in the first or 8 meV in the second (16 after its first step), and that gain is counted. One that runs out of steps may have up to 50 meV left. The size correction (after Kumagai and Oba) uses a static permittivity of 11.5. Of the structures in PBEsol, 72 began from random places, at charges of +1, 0 and −1. An earlier best structure at each such charge was also relaxed further in PBEsol, towards a tolerance of 0.2 meV. Where PBEsol left other forms near the best there, the lowest few were relaxed in r²SCAN+rVV10 too. Last, four in PBEsol began from the best structure of a nearby charge. That stage found no clearly lower state that is counted.", "Only its likeliest places and some random ones were calculated, so a lower one may have been missed.", "A guest that takes a host atom's site, and leaves that atom between the others, can count as this defect too, but the search often misses such forms. The values aren't compared with those of the two as separate defects, which may cost less.", "Only the nearest neighbours are listed, so longer bonds may be left out.", "Every value leaves out spin–orbit coupling, which in r²SCAN+rVV10 narrows the host's gap by 0.21 eV (14%). It is strong in the 5d shell of Au, so any level or spin that involves that shell is less sure.", "The host was relaxed with its symmetry kept. On a coarser k-mesh that both codes took, VASP's gap with the supercell's PAW files differs from our DFT code's in HSE06 by +0.052 eV (+3.0%), and in DD-RSH-CAM by +0.204 eV (+11.4%). The conduction-band bottom is set by our DFT code's gap, so depths below it from VASP's cells would change by as much against VASP's own.", "DD-RSH-CAM's share of exact exchange comes from the electronic permittivity in r²SCAN, and wasn't made self-consistent. Fitted to the screening in the random-phase approximation on r²SCAN's bands, its inverse range is 1.14 Å⁻¹.", "The search can still miss a lower structure. In 91 settled defects of a random sample, twelve further random starting structures at each charge that they held lowered the least energy at some Fermi level by over 0.1 eV in 11, in r²SCAN's first supercell. The median of those falls was 0.4 eV (17% of the gap), and the largest 1.9 eV. Counting unstable charges too, 27 of 424 states fell by over 0.1 eV. This record's search had one more round than was tested there, and how often that still misses a structure wasn't measured.", "To scale any error here, 0.1 eV is 5.7% of this crystal's gap in HSE06. The tests and other runs of ours that the methods' notes cite mostly used earlier builds of the programs."], "on r²SCAN+rVV10": ["Aligned by the mean electrostatic potential, HSE06's valence-band top lies 0.26 eV below r²SCAN+rVV10's, and its conduction-band bottom 0.07 eV above r²SCAN+rVV10's, whose gap is 1.42 eV with the supercell's settings. Unless it is said below, a deep level stays put while those edges move, so its depth changes by that edge's shift.", "With r²SCAN+rVV10, VASP also relaxed the states that are stable or nearly so in a larger supercell, of 128 atoms whose images lie 17.4 Å apart, and corrected them likewise. That changed their energies by +0.10 eV at +1, −0.02 eV at 0, +0.06 eV at 0 with the electron trapped and −0.04 eV at −1. In that cell they and the perfect crystal were last relaxed with four k-points in place of one, which by itself changed their energies by up to 0.04 eV, except that a state with a trapped or a widely spread carrier kept one, and takes that change from a state without it. The results include those changes, while the structures and the relaxation that follows a capture are the first cell's. Any other charge takes the change of the nearest one that was repeated without a trapped carrier. Counting from the valence-band top, the first cell alone gave (+1/0) at 0.93 eV; (0/−1) unsettled at 1.15 eV. Not all of that is settled. A still larger cell might move (0/−1) by up to as much again, either way.", "At a charge of +1, it has 3 Al at 2.59 to 2.65 Å and 3 Sb at 2.76 Å. At a charge of −1, it has 4 Al at 2.59 Å and 2 Sb at 3.06 to 3.12 Å. At a charge of 0 the defect has the localised electron. 38% of its orbital is on one Au. The Au's 3 bonds to Al, of 2.59 to 2.65 Å, change by between −0.03 and +0.02 Å. The Au moves 0.84 Å relative to those neighbours.", "From its element at 0 K, whatever else that would form, it costs 0.42 eV less.", "The following capture's numbers are only for information, and aren't settled, since the energy of one of its two charges isn't. At a charge of 0 the defect can capture a hole from the valence-band top, which frees 0.89 eV. The atoms then move, by 12.3 amu^½ Å in mass-weighted distance, and give 0.45 eV to phonons, so the emission peaks at 0.45 eV. Of that relaxation, 0.04 eV is the correction for the cell's size, mostly for the ions' polarisation beyond it. The motion and its forces are only those within the cell. By the forces that set off that motion, the phonons' mean energy is 16 meV, and so the Huang–Rhys factor is 27. That makes the band 0.20 eV wide at half its height in the cold, and 0.36 eV at 300 K. The two states' parabolas cross 0.11 eV up, which is the classical barrier to capture without light. Any error in HSE06's gap passes into these energies.", "Where Au has a partly filled d or f shell, its levels are less sure, since r²SCAN misplaces such a shell.", "At a charge of 0 the electron is loosely trapped. In our tests such ones came out up to 1.1 eV deeper than in HSE06, so that charge's energy and levels aren't settled. That charge may be the lowest in mid-gap, so the energy there isn't settled.", "These numbers aren't settled, and are only for information. The charges that came out stable are +1, 0 and −1. With the Fermi level at the valence-band top, the formation energy came out at 1.91 eV at a charge of 0. A localised carrier's energy is from an orbital of the distorted cell without it, and moves with its band edge from r²SCAN to HSE06. Counted from the valence-band top, the runs put the level (+1/0) at 0.89 eV and the level (0/−1) at 1.05 eV. In mid-gap the formation energy came out at 1.90 eV.", "The chemical potentials rest on energies at 0 K in r²SCAN+rVV10, by our DFT code, of the elements, the host and any competing phases, each relaxed within its symmetry and searched for lower magnetic states in small cells. Those phases were picked from lists of known and predicted crystals by earlier calculations and learned potentials' estimates, so one may have been missed. Unmeasured cells that seem to be only the host with a little of the guest weren't counted."], "on HSE06": ["Our DFT code then relaxed the perfect cell and four of the defect's structures in HSE06, on the same lattice but without dispersion forces. The perfect cell's atoms hardly moved. The valence-band top is the perfect cell's highest level, moved by HSE06's step from its k-point to the true top, and the gap of 1.8 eV is HSE06's by our DFT code.", "At each structure's end our DFT code searched for a lower electronic state, with the net spin free. The atoms were held in that search, so it can miss a state that is lower only once they have moved. For the states that count it found none more than 0.03 eV lower.", "With r²SCAN+rVV10, VASP also relaxed the states that are stable or nearly so in a larger supercell, of 128 atoms whose images lie 17.4 Å apart, and corrected them likewise. That changed their energies by +0.10 eV at +1, +0.06 eV at 0 and −0.04 eV at −1. In that cell they and the perfect crystal were last relaxed with four k-points in place of one, which by itself changed their energies by up to 0.04 eV, except that a state with a trapped or a widely spread carrier kept one, and takes that change from a state without it. HSE06 wasn't run in that cell, and its energies at those charges are given the same changes. A still larger cell might move a level by up to as much again, either way. Any other charge takes the change of the nearest one that was repeated without a trapped carrier. Where its own electron is spread and not trapped, that state takes the change of the one without it.", "As the Fermi level rises through the gap, the defect's charge goes from +1 to −1. (+1/−1) lies 1.00 eV above the valence-band top and 0.75 eV below the conduction-band bottom. It takes more than one electron at once, but there the charge 0 lies 0.02 eV higher, so near that a negative U isn't shown.", "Counting from the valence-band top, the study from r²SCAN+rVV10's energies, in the same gap, has (+1/0) at 0.89 eV; (0/−1) at 1.05 eV. That study's energy at a charge of 0 isn't plain r²SCAN's, whose self-interaction tends to spread a carrier. The trapped electron's energy is taken from its orbital, as calculated in the same structure without that carrier. Not all of that study's levels are settled.", "At a charge of +1, it has 3 Al at 2.60 to 2.66 Å and 3 Sb at 2.74 Å. At a charge of −1, it has 4 Al at 2.60 Å and 2 Sb at 3.06 to 3.12 Å.", "The defect's own relaxation in HSE06 gained 0.01 eV at +1, 0.01 eV at 0 and 0.01 eV at −1. With self-interaction taken out, the study in r²SCAN traps an electron 0.86 eV from the conduction-band bottom, at a charge of 0. Methods can differ by half an eV or more on such a carrier, even on one structure.", "The following capture's numbers are only for information, and aren't settled, since one of its two states isn't counted as stable. At a charge of −1 the defect can capture a hole from the valence-band top, which frees 0.98 eV. The atoms then move, by 4.7 amu^½ Å in mass-weighted distance, and give 0.13 eV to phonons, so the emission peaks at 0.85 eV. By the forces that set off that motion, the phonons' mean energy is 33 meV, and so the Huang–Rhys factor is 3.9. That makes the band 0.15 eV wide at half its height in the cold, and 0.21 eV at 300 K. The two states' parabolas cross 1.4 eV up, which is the classical barrier to capture without light. Any error in HSE06's gap passes into these energies. This capture is at the level (0/−1), 0.98 eV above the valence-band top and 0.77 eV below the conduction-band bottom. That isn't among the levels above, since the state at a charge of 0 misses being stable by 0.02 eV where it comes nearest. In that state, with one unpaired electron, it has 4 Al at 2.62 to 2.86 Å and 3 Sb at 2.94 to 2.98 Å.", "Where Au has a partly filled d or f shell, its levels are less sure, since its starting structures and spins come from semilocal functionals, and a hybrid too can misplace such a shell."], "on DD-RSH-CAM": ["Our DFT code then relaxed the perfect cell and four of the defect's structures in DD-RSH-CAM, on the same lattice but without dispersion forces. The perfect cell's atoms hardly moved. The valence-band top is the perfect cell's highest level, moved by DD-RSH-CAM's step from its k-point to the true top, and the gap of 1.8 eV is DD-RSH-CAM's by our DFT code. DD-RSH-CAM's share of exact exchange falls from 100% at short range to 10% at long range, which is the inverse of the crystal's electronic permittivity, and is half way between at 0.4 Å.", "At each structure's end our DFT code searched for a lower electronic state, with the net spin free. The atoms were held in that search, so it can miss a state that is lower only once they have moved. For the states that count it found none more than 0.03 eV lower.", "With r²SCAN+rVV10, VASP also relaxed the states that are stable or nearly so in a larger supercell, of 128 atoms whose images lie 17.4 Å apart, and corrected them likewise. That changed their energies by +0.10 eV at +1, +0.06 eV at 0 and −0.04 eV at −1. In that cell they and the perfect crystal were last relaxed with four k-points in place of one, which by itself changed their energies by up to 0.04 eV, except that a state with a trapped or a widely spread carrier kept one, and takes that change from a state without it. DD-RSH-CAM wasn't run in that cell, and its energies at those charges are given the same changes. A still larger cell might move a level by up to as much again, either way. Any other charge takes the change of the nearest one that was repeated without a trapped carrier. Where its own electron is spread and not trapped, that state takes the change of the one without it.", "As the Fermi level rises through the gap, the defect's charge goes from +1 to 0, then −1. (+1/0) lies 1.03 eV above the valence-band top and 0.77 eV below the conduction-band bottom. (0/−1) lies 1.07 eV above the valence-band top and 0.72 eV below the conduction-band bottom.", "Counting from the valence-band top, the study from r²SCAN+rVV10's energies, in HSE06's gap of 1.8 eV, has (+1/0) at 0.89 eV; (0/−1) at 1.05 eV. That puts (+1/0) 0.86 eV and (0/−1) 0.71 eV below HSE06's conduction-band bottom. That study's energy at a charge of 0 isn't plain r²SCAN's, whose self-interaction tends to spread a carrier. The trapped electron's energy is taken from its orbital, as calculated in the same structure without that carrier. Not all of that study's levels are settled.", "At a charge of +1, it has 3 Al at 2.60 to 2.66 Å and 3 Sb at 2.75 Å. At a charge of 0, with one unpaired electron, it has 4 Al at 2.65 to 2.69 Å and 5 Sb at 3.05 to 3.19 Å. At a charge of −1, it has 4 Al at 2.61 Å and 3 Sb at 3.06 to 3.16 Å.", "The defect's own relaxation in DD-RSH-CAM gained 0.01 eV at +1, 0.01 eV at 0 and 0.01 eV at −1. With self-interaction taken out, the study in r²SCAN traps an electron 0.86 eV from the conduction-band bottom, at a charge of 0. Methods can differ by half an eV or more on such a carrier, even on one structure.", "At a charge of 0 the defect can capture a hole from the valence-band top, which frees 1.03 eV. The atoms then move, by 16.3 amu^½ Å in mass-weighted distance, and give 0.15 eV to phonons, so the emission peaks at 0.88 eV. Of that relaxation, 0.05 eV is the correction for the cell's size, mostly for the ions' polarisation beyond it. The motion and its forces are only those within the cell. By the forces that set off that motion, the phonons' mean energy is 31 meV. That makes the band 0.16 eV wide at half its height in the cold, and 0.22 eV at 300 K. The two states' parabolas cross 1.3 eV up, which is the classical barrier to capture without light. Any error in DD-RSH-CAM's gap passes into these energies. The two charges' structures weren't found in matching places and orientations, and copies that are alike in the crystal can differ in energy in this supercell at its one k-point. So the final state was relaxed again from its copy nearest the initial structure, and ended 0.21 eV higher. The forces lead towards that copy, so the relaxation and distance above are to it. Stiff modes rule the phonons' mean energy, and far softer ones the atoms' motion, so that Huang–Rhys factor can't be trusted. This isn't the light of a transition within Au's own d or f shells, which wasn't calculated. This hybrid's light, as it's calculated here, wasn't checked against measurement. This capture's relaxation rests on one k-point in the first supercell, and has no usable check on more. ", "Where Au has a partly filled d or f shell, its levels are less sure, since its starting structures and spins come from semilocal functionals, and a hybrid too can misplace such a shell.", "The charge 0 is stable by only 0.02 eV, which is within this method's error, so it may not be stable at all."]}, "run_times": ["HSE06 single point, with a search for lower states, in our DFT code (54 atoms): 14 s on one H200.", "HSE06 relaxation, with a search for lower states, in our DFT code (54 atoms): 13 s on one H200.", "HSE06 band edges of the host in our DFT code (2 atoms): 6 s on 16 vCPUs (AMD EPYC).", "HSE06 relaxation, with a search for lower states, in our DFT code, 5 runs (55 atoms): 297 to 973 s each on 8 vCPUs (AMD EPYC, Intel Xeon).", "DD-RSH-CAM single point, with a search for lower states, in our DFT code (54 atoms): 16 s on one H200.", "DD-RSH-CAM relaxation, with a search for lower states, in our DFT code (54 atoms): 10 s on one H200.", "DD-RSH-CAM band edges of the host in our DFT code (2 atoms): 7 s on 16 vCPUs (AMD EPYC).", "DD-RSH-CAM relaxation, with a search for lower states, in our DFT code, 5 runs (55 atoms): 312 to 820 s each on 8 vCPUs (AMD EPYC, Intel Xeon).", "HSE06 single point, with a search for lower states, in our DFT code (55 atoms): 379 s on 8 vCPUs (Intel Xeon).", "DD-RSH-CAM single point, with a search for lower states, in our DFT code (55 atoms): 300 s on 8 vCPUs (Intel Xeon).", "HSE06 single point of a reference in our DFT code (1 atoms): 9 s on 8 vCPUs (AMD EPYC).", "r²SCAN+rVV10 single point, with a search for lower states, in our DFT code, 4 runs (54 to 55 atoms): 38 to 146 s each on 8 vCPUs (AMD EPYC, Intel Xeon).", "r²SCAN+rVV10 single point of a reference in our DFT code (1 atoms): 5 s on 8 vCPUs (AMD EPYC)."]}